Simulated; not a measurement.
{"formula": "GeVTe4", "space_group": "Cmc2_1", "property": "effective masses", "method": {"name": "r²SCAN+rVV10 without spin–orbit coupling or phonons, as the bare bands' conductivity masses, averaged over each edge's carriers at 300 K", "program": "The DFT code and BoltzTraP2 26.3.1", "known_error": "We have no test on magnets, whose masses depend strongly on the functional."}, "notes": ["The layers lie in the ac plane.", "A carrier's mass is the harmonic mean over directions.", "The distance to the next band is the least at one k-point, among the states within 0.1 eV of the edge.", "Spin–orbit coupling on its heavy atoms can change the masses markedly.", "The moments are held in their order, which a real crystal may have lost at 300 K. Another order, even of nearly the same energy, can halve or double a heavy mass.", "The remaining notes are on the crystal's structure and ground state.", "Without a U, the gap in r²SCAN+rVV10 of a compound with moments on an open d shell can be several times too narrow.", "r²SCAN+rVV10 can choose the wrong magnetic order, or give one to a crystal that really has none."], "caution": "Some of these results are doubtful; see the notes after them.", "values": {"electron_mass_mₑ": 1.5, "electron_masses_by_direction_mₑ": {"along c": 0.99, "along a": 1.2, "along b": 8.7}, "electron_mass_within_layers_mₑ": 1.1, "electron_density_of_states_mass_mₑ": 1.9, "effective_density_of_conduction_states_at_300_K_per_cm3": 6.5e+19, "distance_to_the_next_conduction_band_of_its_spin_eV": 0.05, "hole_mass_mₑ": 1.1, "hole_masses_by_direction_mₑ": {"along a": 0.45, "along c": 1.8, "along b": 20}, "hole_mass_within_layers_mₑ": 0.73, "hole_density_of_states_mass_mₑ": 1.6, "effective_density_of_valence_states_at_300_K_per_cm3": 5e+19, "distance_to_the_next_valence_band_of_its_spin_eV": 0.01}, "structure": {"cell": {"a": 3.937, "b": 15.878, "c": 10.725}, "sites": [["Ge", "4a", 0, 0.2319, 0], ["V", "4a", 0, 0.3432, 0.1836], ["Te", "4a", 0, 0.0273, 0.7183], ["Te", "4a", 0, 0.1067, 0.4988], ["Te", "4a", 0, 0.2733, 0.7563], ["Te", "4a", 0, 0.3781, 0.4538]], "relaxed_in": "r²SCAN+rVV10", "starting_structure": "a calculated one from the Open Quantum Materials Database"}, "ground_state": {"method": "r²SCAN+rVV10", "program": "dft", "energy_above_hull_meV_per_atom": 64, "magnetic_order": "antiferromagnetic"}, "notes_on_the_results": {"notes": ["The real crystal may be a metal, without these band edges.", "The magnetic cell is twice as large as the crystal's primitive cell. That folds the bands, so the next band can be the same one, brought from another wavevector."]}, "run_times": {"this_property": ["r²SCAN+rVV10 single point with band energies, 7 runs (24 atoms, 160 k-points, spin-polarised): from 69 s (bands at 1 k-point) to 9.3 min (bands at 320 k-points) on 16 vCPUs, summing to 39 min.", "BoltzTraP2, band interpolation and Boltzmann transport (24 atoms, 24 bands, 634 irreducible k-points): 15 s on 4 vCPUs (AMD EPYC).", "Together these used 10 vCPU-hours."]}}